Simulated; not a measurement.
{"formula": "VMnB3", "space_group": "Cmcm", "property": "plasma frequency and Fermi velocity", "method": {"name": "r²SCAN", "program": "The DFT code and BoltzTraP2 26.3.1", "known_error": "In our tests on 28 metals, its plasma frequencies missed the measured ones by 13% in the median and were mostly too high, most of all in the magnets Fe and FeSn, at 1.7 and 2.6 times the measured."}, "notes": ["BoltzTraP2 interpolated the bands from 630 irreducible k-points. The sums over the Fermi surface are at 300 K, without spin–orbit coupling. The plasma frequency is Drude's, unscreened. All electrons are taken to have one mean free path λ, which isn't calculated. Correlations that make electrons heavier are left out.", "These are the figures of the magnetic order that is given, and can change much with that order.", "The remaining notes are on the crystal's structure and ground state.", "r²SCAN can give a metal moments that are too large, or that the real one lacks, and can choose the wrong order."], "structure": {"cell": {"a": 3.019, "b": 17.916, "c": 2.963}, "sites": [["V", "4c", 0, 0.0718, 0.25], ["Mn", "4c", 0, 0.7954, 0.25], ["B", "4c", 0, 0.3793, 0.25], ["B", "4c", 0, 0.4757, 0.25], ["B", "4c", 0, 0.6736, 0.25]], "relaxed_in": "r²SCAN", "starting_structure": "a calculated one, made by putting other elements into a structure from the Materials Project or the Crystallography Open Database and relaxing it with the learned potential PET-OMat"}, "values": {"plasma_frequency_eV": 3.48, "rms_fermi_velocity_1e5_m_per_s": 3.31, "resistivity_times_mean_free_path_1e-16_ohm_m2": 14.8, "lowest_plasma_frequency_eV": 2.34, "highest_plasma_frequency_eV": 4.28, "resistivity_times_mean_free_path_along_best_axis_1e-16_ohm_m2": 9.79, "resistivity_times_mean_free_path_along_worst_axis_1e-16_ohm_m2": 32.1}, "ground_state": {"method": "r²SCAN", "program": "dft", "energy_above_hull_meV_per_atom": 0, "magnetic_order": "antiferromagnetic"}, "notes_on_the_results": {"notes": ["The plasma frequency is 4.28 eV along c, 3.52 along a and 2.34 along b, with a root mean square of 3.48. On their own k-mesh, these sums have 0.34 states per eV and atom at the Fermi level.", "The resistivity times λ is 9.79 × 10⁻¹⁶ Ω m² along c, 14.5 along a and 32.1 along b, with a harmonic mean of 14.8."]}, "run_times": {"this_property": ["r²SCAN single point with band energies, 5 runs (20 atoms, 528 k-points, spin-polarised): from 25 s (bands at 108 k-points) to 56 s (bands at 630 k-points) on 16 vCPUs (AMD EPYC), summing to 3.1 min.", "BoltzTraP2, band interpolation and Boltzmann transport, 3 runs (20 atoms, 16 bands): from 4 s (108 irreducible k-points) to 6 s (630 irreducible k-points) on 4 vCPUs (Intel Xeon), summing to 15 s.", "Together these used 51 vCPU-minutes."]}}